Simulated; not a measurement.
{"formula": "Rb2PuI4Cl2", "space_group": "P-1", "property": "magnetic ground state among collinear orders", "method": {"name": "r²SCAN+rVV10", "program": "dft", "known_error": "On compounds of Ce, Yb and the actinides in our tests, it told rightly whether a magnet has a net moment or is an antiferromagnet in 29 of 41, and gave moments to 30 of 43 that have no magnetic order."}, "notes": ["The moments are spins alone, and a site's is that within a sphere whose radius is about 0.4 of its atom's shortest bond.", "A label such as I1 counts that element's sites, in the structure's order.", "The values with spin–orbit coupling rest on a further run, with no atom moved and the spins started along c. All the others leave it out. A small change in an actinide's spin doesn't show that the coupling matters little.", "A partly filled 5f shell has several states in r²SCAN, and a calculation can end in one that is up to 0.1 eV per atom above the lowest, with another gap and another ranking of the magnetic orders. An order of the 5f electrons can distort a crystal far more here than it really does: in our tests it strained a cubic one by 3.5%.", "The moments on plutonium are the spins alone, without the orbital moment, which opposes the spin and is usually as large or larger. The real moments on plutonium, and their order, may be quite different, or they may vanish.", "r²SCAN puts the filled 5f levels of plutonium too high and the empty ones too low, so the real gap may be much wider than r²SCAN's, as it was by 1.5 to 2 eV in our tests of three dioxides."], "caution": "Some of these results are doubtful; see the notes after them.", "values": {"magnetic_order": "antiferromagnetic", "kind_of_order_is_decided_in_this_method": true, "net_moment_μB_per_formula_unit": 0.0, "site_moments_μB": {"Pu": [4.02, -4.02], "I1": [0.05, -0.05], "I2": [0.05, -0.05]}, "with_spin_orbit": {"sizes_of_spin_moments_μB": {"Pu": 3.81}}, "without_it_on_the_same_k_points": {"sizes_of_spin_moments_μB": {"Pu": 4.02}}, "list_of_orders_from_another_structure_or_filling": [{"order": "the ground state's order (spins opposed in none of the Pu–Pu pairs at 6.48 Å and half at 7.72 Å)", "energy_meV_per_magnetic_atom": -7.5}, {"order": "spins opposed in all of the Pu–Pu pairs at 6.48 Å and half at 7.72 Å", "energy_meV_per_magnetic_atom": -1.6}, {"order": "spins opposed in none of the Pu–Pu pairs at 6.48 Å and all at 7.72 Å", "energy_meV_per_magnetic_atom": -0.3}, {"order": "parallel spins", "energy_meV_per_magnetic_atom": 0}]}, "structure": {"cell": {"a": 6.668, "b": 7.651, "c": 7.706, "alpha": 64.21, "beta": 81.28, "gamma": 84.57}, "sites": [["Rb", "2i", 0.3031, 0.3086, 0.3695], ["Pu", "1a", 0, 0, 0], ["I", "2i", 0.2139, 0.8147, 0.3564], ["I", "2i", 0.2248, 0.3635, 0.8762], ["Cl", "2i", 0.2931, 0.8886, 0.807]], "relaxed_in": "r²SCAN+rVV10", "starting_structure": "a calculated one from the Alexandria database"}, "ground_state": {"method": "r²SCAN+rVV10", "program": "dft", "energy_above_hull_meV_per_atom": 45}, "notes_on_the_results": {"notes": ["By their coarse meshes of k-points, the list's energies can be several meV off.", "The runs in the list of orders had another structure, spin state or filling of the orbitals than the ground state, so their energies don't measure the coupling of its spins.", "The crystal's relaxation began in space group C2/m with 9 atoms in the primitive cell, and didn't keep that symmetry.", "Spins are parallel out to 6.67 Å, and opposed in all of the Pu–Pu pairs at 7.65 Å and in none at 7.71 Å. The spins form alternating (010) layers, 6.9 Å apart. With its spins parallel, the net moment is 4.00 μB per formula unit, which counts the spin outside the spheres too.", "This is the lowest state found from six collinear starts. The list's distances and energies, per Pu, are from rougher runs with fewer k-points, on the structure to which parallel spins first relaxed. With the two compared states relaxed and with the full k-points, this state lies 4.0 meV per Pu below parallel spins. The list leaves out further states, from 0.0 up.", "Parallel spins gain 48 meV per Pu by a distortion that changes the crystal's symmetry, to which an opposed order led, and the comparison allows for that. Much of that gain may come from another filling of the f orbitals, and not from the atoms' moves."]}}